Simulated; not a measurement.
{"fragment": "CHC(O)CHC(C)O", "formula": "C5H2O2", "face": "Mo(111)", "about": "Part of a network of reactions for the thermal atomic layer deposition of Mo on itself. The slab was cut from the crystal at rev-vdW-DF2's lattice (a = 3.149 Å), and is 9.7 Å thick, with its lowest 50% of atoms held. In rev-vdW-DF2 its surface energy is 8% above that of the lowest face that was tried, (110). In rev-vdW-DF2's tests of this slab with Cl, CO and an adatom, a finer k-mesh than the energies' moved an energy of adsorption by up to 0.03 eV (1.5%), a wider cell (where the site was the same) by 0.010 eV (0.6%), and more held layers by 0.06 eV (3.7%), where the percentages are of those energies' mean size.", "method": "Plane-wave PAW DFT. rev-vdW-DF2 made the structures and vibrations, from starts that learned potentials proposed, and r²SCAN+rVV10, optB88-vdW and RPBE are single points on those structures. optB88-vdW is close kin to rev-vdW-DF2, so their agreement shows little, and RPBE has no dispersion, so it binds large fragments too weakly. A star marks what is adsorbed. Each fragment is alone in its cell on a clean face, where a film that grows is crowded and rough. Energies are electronic, with no zero-point energy unless they say so. The slab is Mo84, with its lowest 42 atoms held, in a cell of 1.20 nm² by 25 Å, with a dipole correction. Its k-mesh is 2×2 shifted for structures and 3×3 shifted for energies, which are extrapolated from a Gaussian smearing of 0.2 eV. Each energy had a search for lower electronic states. rev-vdW-DF2's also tested for a magnet, and the other methods have spin only where it found one. Free molecules and solids were relaxed in rev-vdW-DF2 too, in cells and meshes of their own, and each method has one cutoff for them and the slab. Atoms count as bonded within 1.22 times the sum of their covalent radii plus 0.1 Å, and hollows of different stacking aren't told apart. Wavenumbers are with the slab held still, so by the reduced mass the stretch of a bond to one of its atoms is too low, by up to about half where that atom is much the lighter.", "search": "The learned potential PET-MAD relaxed 112 starts, which were made by docking it at random sites. It then tried 96 changes to the lowest. Another learned potential relaxed 144 more starts. DFT relaxed 5 of the proposed structures.", "known_errors": ["Against 9 binding energies of H, O and small molecules on Ru, Rh and Ir, derived from measurements, the mean absolute error was 0.33 eV (29% of the mean size) in rev-vdW-DF2, 0.49 (43%) in r²SCAN+rVV10, 0.33 (29%) in optB88-vdW and 0.29 (25%) in RPBE. In rev-vdW-DF2, all of them were too strong. RPBE's error is mostly that of NH₃ and two alkanes, which it binds too weakly or not at all. In rev-vdW-DF2, 7 differences between them of over 0.2 eV (0.61 on average) were 25% off, and 100% had the right sign. So rev-vdW-DF2 missed our pass mark (0.2 eV and 25%, with differences under 50% off and 85% right in sign). Trends between faces are barely tested. No measured case had a halogen, a precursor or a large ligand, or was on Mo or a compound.", "A random 75 early fragments were searched again, about three times as hard and from another seed. In rev-vdW-DF2 that found a state over 0.1 eV lower (3% of a mean formation energy) in 6 of them, by at most 0.8 eV. The larger ones among them had had about 50 to 65 starts on PET-MAD, where later ones have 112."], "first_starts_that_became_something_else_on_PET-MAD": {"CHC(O)CHCCO*": 4, "cyclo[C(O)CCHC(O)CH]*": 3, "cyclo[C(CHC(C)(O))CHO]*": 1, "CHCCHC(C)O* + O*": 1, "others": 2}, "formation_energy_eV": {"reaction": "5 CH4(g) + 2 H2O(g) → CHC(O)CHC(C)O* + 11 H2(g)", "rev-vdW-DF2": 3.7, "r²SCAN+rVV10": 4.25, "optB88-vdW": 3.73, "RPBE": 6.11, "range": "2.41 eV, 54% of their mean size (0.55 eV without RPBE)", "signs": "agree"}, "in_rev-vdW-DF2": {"bonded": "C to 4 Mo; C to 2 Mo (×3); O to 2 Mo; C to 1 Mo; O to 1 Mo", "bonds_to_the_slab_Å": {"C1–Mo(s)": [2.12, 2.16, 2.23, 2.32], "C2–Mo(s)": [2.65, 2.66], "O3–Mo(s)": [2.15, 2.21], "C4–Mo(s)": [2.28], "C6–Mo(s)": [2.56, 2.7], "C7–Mo(s)": [2.22, 2.26], "O9–Mo(s)": [1.98]}, "own_bonds_Å": {"C1–C2": 1.46, "C2–O3": 1.38, "C2–C4": 1.42, "C4–H5": 1.1, "C4–C6": 1.49, "C6–C7": 1.43, "C7–H8": 1.12, "C6–O9": 1.35}, "bader_charge_e": -2.79, "bader_charges_e": {"C1": -0.92, "C2": 0.45, "O3": -1.1, "C4": -0.2, "H5": 0.07, "C6": 0.52, "C7": -0.54, "H8": -0.01, "O9": -1.07}, "work_function_eV": {"clean": 4.27, "with_it": 4.43}, "d_band_centre_of_the_bonded_atoms_when_clean_eV": -0.16, "largest_move_of_a_slab_atom_Å": 0.25, "wavenumbers_cm-1": "153 190 248 285 304 326 381 409 435 483 536 539 573 596 648 692 740 854 923 982 1057 1171 1219 1279 1359 2722 3040", "poses_and_their_eV_above_it_on_the_structures_mesh": [["C to 4 Mo; C to 2 Mo (×3); O to 2 Mo; C to 1 Mo; O to 1 Mo", 0.0], ["C to 4 Mo; C to 2 Mo (×2); O to 2 Mo (×2); C to 1 Mo; C to 3 Mo", 0.21], ["C to 4 Mo; C to 1 Mo; O to 2 Mo; C to 2 Mo (×3); O to 1 Mo", 0.46], ["C to 4 Mo; C to 1 Mo (×3); O to 2 Mo (×2); C to 3 Mo", 0.58], ["C to 4 Mo; C to 1 Mo (×3); O to 2 Mo; C to 2 Mo; O to 1 Mo", 0.65]], "structure_Å": "C1 0.00 0.00 0.44; C2 1.02 -0.68 1.24; O3 0.85 -2.05 1.34; C4 2.09 -0.05 1.91; H5 2.59 -0.57 2.74; C6 2.22 1.43 1.73; C7 3.48 1.95 1.32; H8 4.31 1.22 1.54; O9 1.11 2.17 1.93; Mo(s) 0.88 -0.15 -1.52; Mo(s) -1.77 0.34 -0.67; Mo(s) -0.87 -2.12 0.05; Mo(s) 0.14 2.21 0.21; Mo(s) 3.41 -0.46 0.09; Mo(s) 1.76 -2.64 -0.59; Mo(s) 2.61 1.84 -0.76; Mo(s) 4.25 3.65 0.12"}, "run_times": ["a search for a fragment's poses with the learned potential PET-MAD (93 atoms): 896 s on 16 vCPUs (Intel Xeon).", "relaxations with a learned potential, and not DFT (93 atoms): 20 s on one shared H100.", "rev-vdW-DF2 relaxation of a slab, 6 runs (84 to 93 atoms): 71 to 193 s each on 16 vCPUs (AMD EPYC, Intel Xeon).", "rev-vdW-DF2 single point on a slab, with a search for lower electronic states, 3 runs (84 to 93 atoms): 55 to 929 s each on 16 vCPUs (AMD EPYC, Intel Xeon).", "r²SCAN+rVV10 single point on a slab, with a search for lower electronic states, 2 runs (84 to 93 atoms): 183 to 275 s each on 16 vCPUs (AMD EPYC).", "optB88-vdW single point on a slab, with a search for lower electronic states, 2 runs (84 to 93 atoms): 81 to 304 s each on 16 vCPUs (Intel Xeon).", "RPBE single point on a slab, with a search for lower electronic states, 2 runs (84 to 93 atoms): 90 to 168 s each on 16 vCPUs (AMD EPYC, Intel Xeon).", "rev-vdW-DF2 force constants of an adsorbate by finite differences in the DFT code, 2 runs (93 atoms): 588 to 606 s each on 16 vCPUs (AMD EPYC)."]}